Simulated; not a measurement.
{"formula": "Sn3As2Te6", "space_group": "P-3", "property": "band gap", "method": {"name": "HSE06, without phonons or spin–orbit coupling, but for the values that name the coupling", "program": "dft", "known_error": "In our tests HSE06 closed several narrow gaps, of up to 0.3 eV, and an optical one of 0.75 eV. A zero can also be false where the real crystal has a lower symmetry."}, "notes": ["The calculation keeps the crystal's symmetry, so it could miss a gap that needs orbitals or charges to order, or atoms to pair."], "structure": {"cell": {"a": 7.722, "c": 7.027}, "sites": [["Sn", "1a", 0, 0, 0], ["Sn", "2d", "1/3", "2/3", 0.4104], ["As", "2d", "1/3", "2/3", 0.9313], ["Te", "6g", 0.0688, 0.3519, 0.7325]], "relaxed_in": "r²SCAN+rVV10", "starting_structure": "a calculated one from the Alexandria database"}, "values": {"band_gap_eV": 0.0, "band_gap_with_spin_orbit_eV": 0.0}, "ground_state": {"method": "r²SCAN+rVV10", "program": "dft", "energy_above_hull_meV_per_atom": 105, "band_gap_eV": 0.0, "band_gap_with_spin_orbit_eV": 0.0, "magnetic_order": "none"}, "notes_on_the_results": {"notes": ["The valence and conduction bands overlap, by at least 0.30 eV.", "When HSE06 is made self-consistent with spin–orbit coupling, any gap is still under 0.05 eV.", "The remaining notes are on the crystal's structure and ground state.", "Another structure of this formula, one built by analogy with a form of Ge₃As₂Te₆, in space group R-3m, lies 71 meV per atom below the crystal."]}, "run_times": {"this_property": ["HSE06 single point with band energies (11 atoms, 4×4×4 k-mesh, bands at 2 k-points): 48 s on 16 vCPUs (Intel Xeon).", "HSE06+SOC single point with band energies (11 atoms, 4×4×4 k-mesh, bands at 1 k-point): 6.0 min on 32 vCPUs (Intel Xeon).", "Together these used 3.4 vCPU-hours."]}}